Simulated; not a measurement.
{"conductor": "RuAl (CsCl type)", "boundary": "Σ3 (112)[1-10] symmetric tilt boundary", "disorientation_deg": 60.0, "guest": "Ni in place of Al", "series": ["The resistance that guests add to the Σ3 (112)[1-10] symmetric tilt boundary of RuAl (CsCl type)", "The resistance that Ni adds to conductors' grain boundaries"], "method": "Landauer transmission at zero bias between two semi-infinite perfect crystals, from plane-wave PAW DFT in our DFT code, in r²SCAN, PBEsol and LAK (the meta-GGA of Lebeda, Aschebrock and Kümmel), all on one structure. The junction's potential comes from a slab of 78 atoms, with about 15 Å or more of each crystal, k-points that span 38 Å or more, a Gaussian smearing of 0.1 eV and no search for lower electronic states. Each crystal's potential comes from a bulk run of its own. The plane waves fade out smoothly around 480 eV in r²SCAN, 360 eV in PBEsol and 570 eV in LAK. The conductance per area, G, is averaged over the electrons' energies at 300 K, with the atoms at rest, and is summed over 859 inequivalent k-points in r²SCAN, which the program refined. With G₁ and G₂ the perfect crystals' ballistic conductances, the specific resistance is 1/G − (1/G₁ + 1/G₂)/2, a formula that takes the arriving electrons' directions to be randomised. 1 fΩ m² is 10⁻¹⁵ Ω m². Those sizes and methods are of the cell with 4.59 guests per nm². The clean boundary has the same cutoffs, in its own repeat.", "structure_found_by": "The clean boundary is flat, ordered and at 0 K. 1,492 trials on interatomic potentials, ranked by the learned potential PET-MAD, proposed its forms, at the crystal's own composition. r²SCAN relaxed the best in a periodic bicrystal, whose boundaries are about 14 Å apart, and this is the lowest that ended soundly, or the simplest that ties with it. It was then set between two perfect crystals at r²SCAN's lattice, which were held at the offset of that bicrystal's grains, and r²SCAN relaxed the 18 Å between them again, in a slab with about 7 Å or more of each. At 1.15 guests per nm², a learned potential proposed the guest's sites, r²SCAN relaxed 4 of them, and the lowest sound one was taken. Each denser cell starts from that site in a smaller repeat, with no new search, so it needn't be the lowest form at its coverage, and whether it would form wasn't calculated. Every cell was relaxed as a bicrystal with guests at one of its two boundaries, whose grains could part and slide, and then between perfect crystals as the clean one was. The guests are an ordered array, and not a random one. The dilute guest had no moment over 0.1 μB, so no cell has spin.", "tests": "On 15 ordered grain boundaries in 11 conductors, 25 Å of each crystal in the slab changed the resistance by at most 0.5%. Relaxing a region about 10 Å thicker around each of those boundaries changed its resistance by at most 2%. As a second code, SIESTA with TBtrans repeated 200 of our smaller ordered boundaries in PBEsol, on the same structures and by the same formula. Of those, 95 had a guest, and 183 were drawn at random. It gave no result on 2 more. Our DFT code's whole resistance differed from SIESTA's by a median 1.3%, and by at most 20%. In seven null tests, in which the guest was the host's own atom in a shaken supercell, the resistance came within 1.5% of the clean boundary's, and our margin for a real change is twice that. Without the refined run, what the guests add in the main method moved by a median 0.2% of the clean boundary's resistance, and by at most 3%, in 51 cells of 19 cases. A null test at copper's coherent twin was then 3.6% off, so without that run the margin is 7% at a boundary that reflects under a tenth.", "lab_check": "We found no usable measurement of what a known amount of an impurity adds to a boundary's resistance. On elemental metals' clean boundaries this method missed its lab check, as in earlier studies, since real polycrystals resisted up to several times as much.", "doubts": ["Some of these results are doubtful; see the notes after them."], "the_dilute_site": {"about": "In r²SCAN, PBEsol and RPBE, on r²SCAN's structures, scaled to each method's lattice, at a fixed length and at 0 K. A negative energy favours the boundary over the guest's lowest such site in the bulk. In 20 tests, twice the area moved such an energy by about 0.04 eV on average (3 to 6% of the mean size), and by 0.2 eV at most. The lab check above isn't of these energies.", "sort": "in place of Al", "distance_from_the_boundary's_plane_A": 1.25}, "by_coverage": [{"guests_per_nm2": 1.15, "guests'_spacing_along_their_rows_and_between_those_A": [9.9, 8.8], "doubts": ["Some of these results are doubtful; see the notes after them."], "results": {"r²SCAN": {"specific_resistance_fOhm_m2": 0.777, "conductance_per_fOhm_m2": 0.6616, "perfect_crystal's_ballistic_conductance_per_fOhm_m2": 1.36, "percent_of_channels_reflected": 51.4, "program's_estimate_of_the_k_sum's_error_in_the_conductance_percent": 0.8}, "PBEsol": {"specific_resistance_fOhm_m2": 0.734, "conductance_per_fOhm_m2": 0.6817, "perfect_crystal's_ballistic_conductance_per_fOhm_m2": 1.36, "percent_of_channels_reflected": 50.0, "program's_estimate_of_the_k_sum's_error_in_the_conductance_percent": 0.8}, "LAK": {"specific_resistance_fOhm_m2": 0.829, "conductance_per_fOhm_m2": 0.64, "perfect_crystal's_ballistic_conductance_per_fOhm_m2": 1.36, "percent_of_channels_reflected": 53.1, "program's_estimate_of_the_k_sum's_error_in_the_conductance_percent": 0.7}}, "clean_boundary's_specific_resistance_fOhm_m2": {"r²SCAN": 0.655, "PBEsol": 0.622, "LAK": 0.697}, "added_resistance_fOhm_m2": {"r²SCAN": 0.121, "PBEsol": 0.112, "LAK": 0.132}, "added_as_percent_of_the_clean": {"r²SCAN": 19, "PBEsol": 18, "LAK": 19}, "agreement": "All 3 methods with a value have it raise the resistance, by 18% to 19%.", "in_r²SCAN": {"guest's_neighbours_within_1.25_times_its_shortest_bonds_A": {"Al": [2.52, 2.85, 2.85, 3.0, 3.05, 3.05], "Ru": [2.53, 2.54, 2.55, 2.55, 2.56, 2.66, 2.66]}, "widening_over_the_clean_boundary_A": -0.03, "grains'_slide_from_the_start_A": 0.04, "largest_change_in_a_distance_under_3.5_A_from_the_start_A": 0.03, "guest's_Bader_charge_e": -0.17}, "notes_on_the_results": {"doubts": ["In r²SCAN and PBEsol and LAK this cell or the clean one lacks the second, refined self-consistent run, so their difference is less sure."]}}, {"guests_per_nm2": 2.29, "guests'_spacing_along_their_rows_and_between_those_A": [6.7, 6.5], "doubts": ["Some of these results are doubtful; see the notes after them."], "results": {"r²SCAN": {"specific_resistance_fOhm_m2": 0.919, "conductance_per_fOhm_m2": 0.6059, "perfect_crystal's_ballistic_conductance_per_fOhm_m2": 1.37, "percent_of_channels_reflected": 55.7, "program's_estimate_of_the_k_sum's_error_in_the_conductance_percent": 0.8}, "PBEsol": {"specific_resistance_fOhm_m2": 0.87, "conductance_per_fOhm_m2": 0.6245, "perfect_crystal's_ballistic_conductance_per_fOhm_m2": 1.37, "percent_of_channels_reflected": 54.3, "program's_estimate_of_the_k_sum's_error_in_the_conductance_percent": 0.8}, "LAK": {"specific_resistance_fOhm_m2": 0.981, "conductance_per_fOhm_m2": 0.5835, "perfect_crystal's_ballistic_conductance_per_fOhm_m2": 1.36, "percent_of_channels_reflected": 57.2, "program's_estimate_of_the_k_sum's_error_in_the_conductance_percent": 0.9}}, "clean_boundary's_specific_resistance_fOhm_m2": {"r²SCAN": 0.655, "PBEsol": 0.622, "LAK": 0.697}, "added_resistance_fOhm_m2": {"r²SCAN": 0.264, "PBEsol": 0.248, "LAK": 0.284}, "added_as_percent_of_the_clean": {"r²SCAN": 40, "PBEsol": 40, "LAK": 41}, "agreement": "All 3 methods with a value have it raise the resistance, by 40% to 41%.", "in_r²SCAN": {"guest's_neighbours_within_1.25_times_its_shortest_bonds_A": {"Al": [2.5, 2.84, 2.84, 3.02, 3.05, 3.05], "Ru": [2.53, 2.56, 2.56, 2.56, 2.56, 2.66, 2.66]}, "widening_over_the_clean_boundary_A": -0.05, "grains'_slide_from_the_start_A": 0.12, "largest_change_in_a_distance_under_3.5_A_from_the_start_A": 0.08, "guest's_Bader_charge_e": -0.18}, "notes_on_the_results": {"doubts": ["In r²SCAN and PBEsol and LAK this cell or the clean one lacks the second, refined self-consistent run, so their difference is less sure."]}}, {"guests_per_nm2": 4.59, "guests'_spacing_along_their_rows_and_between_those_A": [4.2, 5.2], "doubts": ["Some of these results are doubtful; see the notes after them."], "results": {"r²SCAN": {"specific_resistance_fOhm_m2": 1.3, "conductance_per_fOhm_m2": 0.4922, "perfect_crystal's_ballistic_conductance_per_fOhm_m2": 1.37, "percent_of_channels_reflected": 64.0, "program's_estimate_of_the_k_sum's_error_in_the_conductance_percent": 0.8}, "PBEsol": {"specific_resistance_fOhm_m2": 1.19, "conductance_per_fOhm_m2": 0.5215, "perfect_crystal's_ballistic_conductance_per_fOhm_m2": 1.37, "percent_of_channels_reflected": 61.9, "program's_estimate_of_the_k_sum's_error_in_the_conductance_percent": 0.8}, "LAK": {"specific_resistance_fOhm_m2": 1.44, "conductance_per_fOhm_m2": 0.4605, "perfect_crystal's_ballistic_conductance_per_fOhm_m2": 1.36, "percent_of_channels_reflected": 66.3, "program's_estimate_of_the_k_sum's_error_in_the_conductance_percent": 0.8}}, "clean_boundary's_specific_resistance_fOhm_m2": {"r²SCAN": 0.655, "PBEsol": 0.622, "LAK": 0.697}, "added_resistance_fOhm_m2": {"r²SCAN": 0.645, "PBEsol": 0.565, "LAK": 0.742}, "added_as_percent_of_the_clean": {"r²SCAN": 98, "PBEsol": 91, "LAK": 106}, "agreement": "All 3 methods with a value have it raise the resistance, by 91% to 106%.", "in_r²SCAN": {"guest's_neighbours_within_1.25_times_its_shortest_bonds_A": {"Al": [2.47, 2.68, 2.68, 3.06, 3.13, 3.13], "Ru": [2.57, 2.59, 2.59, 2.6, 2.61, 2.72, 2.72, 3.1]}, "widening_over_the_clean_boundary_A": -0.12, "grains'_slide_from_the_start_A": 0.46, "largest_change_in_a_distance_under_3.5_A_from_the_start_A": 0.44, "guest's_Bader_charge_e": -0.3}, "notes_on_the_results": {"doubts": ["From its start at the searched site the grains slid by 0.5 Å, and neighbours' distances changed by up to 0.4 Å. So the boundary has changed its form, and the added resistance includes that.", "In r²SCAN and PBEsol and LAK this cell or the clean one lacks the second, refined self-consistent run, so their difference is less sure."]}}], "the_boundary": {"about": "In r²SCAN, for the clean boundary in the periodic bicrystal. A bond joins unlike atoms within 3.23 Å. An atom is disturbed if its neighbours lie, as a root mean square, over a tenth of the shortest bond from their places in either grain.", "lattice_constants_A": [2.983, 2.983, 2.983], "energy_J_m2": 0.633, "excess_volume_A3_per_A2": 0.14, "repeat's_area_A2": 21.8, "the_boundary's_plane_is": "a mirror", "disturbed_atoms_per_nm2": 27.5, "net_bonds_missing_per_nm2": 9.2, "shortest_distances_A": {"bicrystal": {"Al–Al": 2.72, "Al–Ru": 2.53, "Ru–Ru": 2.51}, "bulk": {"Al–Al": 2.98, "Al–Ru": 2.58, "Ru–Ru": 2.98}}}, "structure_at_4.59_guests_per_nm2": {"guest's_place_among_the_atoms_between_counted_from_0": 13, "repeat_in_the_plane_A": [[4.2186, 0.0, 0.0], [0.0, 5.1668, 0.0]], "lower_crystal": {"fills_the_heights_below_A": 4.337, "vectors_A": [[4.2186, 0.0, 0.0], [0.0, 5.1668, 0.0], [-2.1093, 1.7223, 1.2178]], "atoms_A": [["Ru", 3.164, 1.731, 6.163], ["Al", 3.164, 2.592, 8.599]]}, "atoms_between_A": [["Al", 1.055, 2.587, 4.949], ["Ru", 1.055, 0.005, 4.946], ["Al", 3.164, 4.309, 6.156], ["Ru", 3.164, 1.724, 6.168], ["Ru", 1.055, 3.449, 7.385], ["Al", 1.055, 0.877, 7.395], ["Ru", 3.164, 0.007, 8.582], ["Al", 3.164, 2.588, 8.592], ["Al", 1.055, 4.355, 9.785], ["Ru", 1.055, 1.8, 9.905], ["Al", 3.164, 0.853, 10.933], ["Ru", 3.164, 3.421, 11.041], ["Ru", 1.055, 0.081, 12.213], ["Ni", 1.055, 2.684, 12.352], ["Ru", 3.164, 1.339, 13.411], ["Al", 3.164, 3.912, 13.469], ["Ru", 1.055, 4.722, 14.692], ["Al", 1.055, 2.121, 14.753], ["Ru", 3.164, 3.036, 15.883], ["Al", 3.164, 0.446, 15.905], ["Ru", 1.055, 1.253, 17.129], ["Al", 1.055, 3.83, 17.168], ["Al", 3.164, 2.132, 18.336], ["Ru", 3.164, 4.712, 18.342], ["Al", 1.055, 0.397, 19.567], ["Ru", 1.055, 2.976, 19.577], ["Al", 3.164, 3.856, 20.78], ["Ru", 3.164, 1.271, 20.785], ["Al", 1.055, 2.127, 22.009], ["Ru", 1.055, 4.713, 22.004]], "upper_crystal": {"fills_the_heights_above_A": 22.613, "vectors_A": [[-4.2186, 0.0, 0.0], [0.0, -5.1668, 0.0], [2.1093, -1.7223, 1.2178]], "atoms_A": [["Ru", 3.164, 4.716, 18.35], ["Al", 3.164, 3.855, 20.786]]}}, "notes_on_the_results": {"doubts": ["The dilute search set a lower form aside, since the host changed in it or the guest left."]}, "run_times": ["r²SCAN relaxation between two leads, in our DFT code (54 atoms): 11 s on one H200.", "r²SCAN relaxation of a bicrystal and its third vector, in our DFT code, 4 runs (88 to 176 atoms): 45 to 161 s each on 32 vCPUs (AMD EPYC, Intel Xeon).", "r²SCAN relaxation between two leads, in our DFT code, 3 runs (54 to 216 atoms): 82 to 272 s each on 32 vCPUs (AMD EPYC, Intel Xeon).", "r²SCAN transmission in our DFT code, 2 runs (78 to 312 atoms): 32 to 202 s each on one H100.", "PBEsol transmission in our DFT code (312 atoms): 195 s on one H100.", "LAK transmission in our DFT code (312 atoms): 291 s on one H100.", "PBEsol transmission in our DFT code, 3 runs (78 to 156 atoms): 388 to 775 s each on 32 vCPUs (AMD EPYC, Intel Xeon).", "LAK transmission in our DFT code, 3 runs (78 to 156 atoms): 343 to 2,811 s each on 32 vCPUs (Intel Xeon).", "r²SCAN transmission in our DFT code, 2 runs (78 to 156 atoms): 635 to 2,318 s each on 32 vCPUs (AMD EPYC, AMD EPYC 9755).", "r²SCAN relaxation of a bicrystal and its third vector, in our DFT code, 2 runs (44 atoms): 14 to 90 s each on 16 vCPUs (AMD EPYC)."]}